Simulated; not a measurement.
{"reaction": "HfCl(OiPr)3 → HfCl(OiPr)2 + OiPr", "what": "Loss of OiPr from chlorotriisopropoxohafnium as a radical, in the gas", "ligands": {"OiPr": "isopropoxo"}, "about": "Each species is calculated as one uncharged molecule in vacuum, in its lowest form found, whatever its form in a real solid, liquid or vapour. Molecules are chosen to fill series, and some have never been made.", "series": ["Loss of OiPr from MCl(OiPr)3 as a radical, in the gas", "Loss of X from HfClX3 as a radical, in the gas", "Loss of OiPr from Hf(OiPr)3Z as a radical, in the gas", "Loss of OiPr from Hf(OiPr)ₙCl₄₋ₙ as a radical, in the gas"], "method": {"program": "The DFT code, in Gaussian basis sets, with all electrons and scalar relativity (X2C).", "structures": "Shapes, conformers and spins were searched with the learned potential OrbMol-v2. The lowest few of each spin were then relaxed in PBE0-D3(BJ), which also gave the harmonic vibrations. That used x2c-TZVPPall on C and H, and the energies' basis on other atoms.", "energies": "Single points on those structures, each with a search for lower electronic states, in x2c-TZVPPall (quadruple zeta from K on) with added diffuse functions, and with no counterpoise correction. Open shells are unrestricted, and so is a singlet where that lowers it. Each species has the spin that is lowest in ωB97M-V, which is the main method. ωB97M(2) is a double hybrid. Its second-order term can fail badly for a partly filled d shell, above all in the first row.", "CCSD(T)": "On restricted Hartree–Fock orbitals, in x2c-TZVPPall, plus MP2's change on going to x2c-QZVPPall with added diffuse functions. Hf to Hg instead have cc-pwCVTZ-PP and cc-pwCVQZ-PP, with core potentials. The valence is correlated, with any shells just under it, and the rest is frozen. It isn't extrapolated to a complete basis.", "thermal_terms": "An ideal gas at 1 bar, of rigid rotors with PBE0-D3(BJ)'s unscaled harmonic vibrations. The entropy of modes under about 100 cm⁻¹ is damped by Grimme's formula. Only one conformer counts, so entropies and free energies of floppy molecules are rough. All the methods share these terms, and the spin–orbit shift.", "charges_and_bond_orders": "Intrinsic charges and spin populations come from the DFT code's own form of intrinsic atomic orbitals, and bond orders are Wiberg–Mayer indices in similar orbitals.", "spin_orbit_coupling": "Its shift is that of self-consistent two-component PBE0, in a triple-zeta basis with spin–orbit core potentials on heavy atoms. A light degenerate radical has its first-order lowering instead, and a free F, Cl or Br atom has its hydride's shift plus that lowering (an atom's from the DFT code's built-in PBE atom)."}, "check_against_measurements": "This reaction counts as unchecked, as the check had too few cases like it. On 30 measured transition metals' bond enthalpies (nearly all to F, Cl or methyl, and none of them to Zr or Hf), ωB97M-V is off by a mean of 18 kJ/mol (4.8%), and passes the marks that were set beforehand.", "check_of_the_search": "Of 139 random reactions that were searched again, with 2.5 times the effort and other random starts, 0 of 263 species and 2 of 32 saddles came out over 4 kJ/mol lower. The largest fall in a barrier was 41 kJ/mol (13%). The reaction enthalpies moved by a mean of 0.1 kJ/mol (0.04%). That leaves out 1 whose repeat hadn't ended.", "products_less_reactants": {"enthalpy_at_298_K_kJ_per_mol": {"ωB97M-V": 505.3, "PBE0-D3(BJ)": 486.8, "r²SCAN-D4": 481.8, "ωB97M(2)": 508.9, "CCSD(T)": 520.0}, "agreement": "The 5 values agree on its sign. They span 38 kJ/mol, or 8% of ωB97M-V's.", "its_parts_kJ_per_mol": {"ωB97M-V electronic energy": 515.5, "spin–orbit shift": -0.2, "PBE0-D3(BJ) zero-point energy": -9.8, "heating to 298 K": -0.2}, "PBE0-D3(BJ)_entropy_at_298_K_J_per_mol_K": 190, "ωB97M-V_Gibbs_energy_at_1_bar_kJ_per_mol": {"298 K": 449, "500 K": 407, "700 K": 366}, "D3(BJ)_dispersion's_part_of_PBE0's_value_kJ_per_mol": 16.8}, "the_broken_bond_in_PBE0-D3(BJ)": {"ligand": "OiPr", "distances_Å": {"Hf–O": 1.899}, "bond_order": 1.03, "relaxed_force_constant_N_per_m": 416, "ligand's_intrinsic_charge_e": -0.34, "ligand's_Bader_charge_e": -0.64, "electronic_energy_to_part_the_unrelaxed_fragments_kJ_per_mol": 528, "their_relaxation_afterwards_kJ_per_mol": {"the rest": -26, "the ligand": -5}}, "ceilings_on_the_rate": {"method": "A rough ceiling, as no path was searched: the equilibrium constant, times the rate at which the two products would rejoin if every collision of hard spheres 5 Å across did so, and at most kT/h. A barrier to rejoining, a change of spin or the need to line up makes the real rate lower, perhaps by powers of ten. It's the forward rate alone, in the high-pressure limit, so a small molecule at a reactor's pressure can be far slower, and a surface far faster. The rates aren't checked against measurements, and an error of 10 kJ/mol changes one 8-fold at 300 °C. The methods share their entropies, whose error can be tenfold too, and isn't in the spread.", "200 °C": {"log10_of_the_rate_per_s": {"ωB97M-V": -35.8, "PBE0-D3(BJ)": -33.8, "r²SCAN-D4": -33.3, "ωB97M(2)": -36.2, "CCSD(T)": -37.5}, "spread_across_methods_in_powers_of_ten": 4.2, "in_ωB97M-V": {"set_by": "the products' parting", "ΔH_kJ_per_mol": 503, "log10_of_the_prefactor_of_exp(−ΔH/RT)_per_s": 19.7}}, "300 °C": {"log10_of_the_rate_per_s": {"ωB97M-V": -26.1, "PBE0-D3(BJ)": -24.4, "r²SCAN-D4": -23.9, "ωB97M(2)": -26.4, "CCSD(T)": -27.4}, "spread_across_methods_in_powers_of_ten": 3.5, "in_ωB97M-V": {"set_by": "the products' parting", "ΔH_kJ_per_mol": 502, "log10_of_the_prefactor_of_exp(−ΔH/RT)_per_s": 19.7}}, "400 °C": {"log10_of_the_rate_per_s": {"ωB97M-V": -19.2, "PBE0-D3(BJ)": -17.8, "r²SCAN-D4": -17.4, "ωB97M(2)": -19.5, "CCSD(T)": -20.3}, "spread_across_methods_in_powers_of_ten": 3.0, "in_ωB97M-V": {"set_by": "the products' parting", "ΔH_kJ_per_mol": 501, "log10_of_the_prefactor_of_exp(−ΔH/RT)_per_s": 19.7}}}, "species": [{"species": "HfCl(OiPr)3", "name": "chlorotriisopropoxohafnium", "formula": "C9H21ClHfO3", "spin": "singlet", "starts_relaxed": {"by the learned potential": 48, "by DFT, until clearly higher": 2}, "in_PBE0-D3(BJ)": {"bonds_to_the_centre": [{"ligand": "Cl", "count": 1, "distances_Å": {"Hf–Cl": 2.375}, "bond_order": 0.87, "relaxed_force_constant_N_per_m": 210, "ligand's_intrinsic_charge_e": -0.45}, {"ligand": "OiPr", "count": 3, "distances_Å": {"Hf–O": 1.898}, "bond_order": 1.03, "relaxed_force_constant_N_per_m": 416, "ligand's_intrinsic_charge_e": -0.34}], "angles_degrees": {"Cl–Hf–O": [110], "O–Hf–O": [109]}, "centre's_charge_e": {"intrinsic": 1.47, "Bader": 2.62}, "dipole_moment_D": 4.06, "highest_filled_level_eV": -7.84, "orbital_gap_eV": 7.48, "zero_point_energy_kJ_per_mol": 774.4, "entropy_at_298_K_J_per_mol_K": 649, "strongest_harmonic_infrared_bands_[cm⁻¹,km/mol]": [[1054, 282], [1182, 220], [1203, 815], [1254, 248], [3131, 171]], "atoms_Å": "Hf 0.000 0.000 0.000; Cl 0.766 1.991 1.043; C -1.658 -2.970 2.113; C -0.196 -2.577 2.029; C 0.659 -3.675 1.429; O -0.063 -1.405 1.275; H -1.786 -3.848 2.748; H -2.042 -3.206 1.118; H -2.251 -2.154 2.527; H 0.169 -2.357 3.040; H 1.700 -3.356 1.359; H 0.614 -4.578 2.040; H 0.306 -3.921 0.424; C -3.999 -0.336 -0.253; C -3.023 0.235 -1.263; C -3.000 -0.562 -2.553; O -1.738 0.279 -0.710; H -5.015 -0.330 -0.651; H -3.729 -1.366 -0.009; H -3.984 0.251 0.666; H -3.316 1.268 -1.492; H -2.277 -0.139 -3.252; H -2.717 -1.598 -2.349; H -3.983 -0.561 -3.027; C 2.536 -2.342 -2.045; C 1.905 -1.031 -2.471; C 0.998 -1.195 -3.675; O 1.182 -0.483 -1.405; H 3.169 -2.194 -1.169; H 3.148 -2.756 -2.848; H 1.761 -3.069 -1.791; H 2.702 -0.321 -2.724; H 1.557 -1.573 -4.533; H 0.550 -0.239 -3.950; H 0.194 -1.899 -3.449"}}, {"species": "HfCl(OiPr)2", "name": "chlorodiisopropoxohafnium", "formula": "C6H14ClHfO2", "spin": "doublet", "⟨S²⟩_in_ωB97M-V": 0.751, "starts_relaxed": {"by the learned potential": 36, "by DFT, until clearly higher": 3}, "in_PBE0-D3(BJ)": {"bonds_to_the_centre": [{"ligand": "Cl", "count": 1, "distances_Å": {"Hf–Cl": 2.363}, "bond_order": 0.9, "relaxed_force_constant_N_per_m": 210, "ligand's_intrinsic_charge_e": -0.44}, {"ligand": "OiPr", "count": 2, "distances_Å": {"Hf–O": 1.888}, "bond_order": 1.09, "relaxed_force_constant_N_per_m": 431, "ligand's_intrinsic_charge_e": -0.32}], "angles_degrees": {"Cl–Hf–O": [121, 122], "O–Hf–O": [117]}, "centre's_charge_e": {"intrinsic": 1.08, "Bader": 2.02}, "centre's_intrinsic_spin_population": 1.04, "dipole_moment_D": 3.91, "highest_filled_level_eV": -4.89, "orbital_gap_eV": 3.31, "zero_point_energy_kJ_per_mol": 516.7, "entropy_at_298_K_J_per_mol_K": 539, "strongest_harmonic_infrared_bands_[cm⁻¹,km/mol]": [[1054, 158], [1180, 223], [1199, 310], [1229, 301], [3136, 107]], "atoms_Å": "Hf 0.000 0.000 0.000; Cl 1.030 0.645 2.027; C -3.145 0.414 -2.350; C -2.744 1.330 -1.212; C -3.822 1.445 -0.153; O -1.556 0.867 -0.625; H -2.344 0.342 -3.087; H -3.356 -0.588 -1.969; H -4.041 0.787 -2.850; H -2.536 2.329 -1.616; H -3.496 2.098 0.657; H -4.739 1.854 -0.581; H -4.044 0.460 0.265; C 0.170 -2.282 -3.215; C 0.961 -2.469 -1.936; C 0.681 -3.803 -1.274; O 0.666 -1.431 -1.038; H 0.420 -3.058 -3.941; H -0.901 -2.337 -3.007; H 0.386 -1.310 -3.661; H 2.031 -2.405 -2.166; H -0.381 -3.889 -1.033; H 1.253 -3.901 -0.351; H 0.952 -4.625 -1.939"}}, {"species": "OiPr", "name": "isopropoxyl radical", "formula": "C3H7O", "smiles": "CC(C)[O]", "spin": "doublet", "⟨S²⟩_in_ωB97M-V": 0.754}], "run_times": ["search over shapes, conformers and spins, with the learned potential OrbMol-v2, 3 runs (11 to 35 atoms): 14 to 338 s each on 4 vCPUs (AMD EPYC).", "PBE0-D3(BJ) relaxations and vibrations, in the DFT code, 2 runs (24 to 35 atoms): 1,012 to 1,021 s each on 16 vCPUs (AMD EPYC).", "single points in four functionals, with PBE0's charges and bond orders, in the DFT code, 2 runs (24 to 35 atoms): 293 to 302 s each on 16 vCPUs (AMD EPYC).", "PBE0-D3(BJ) relaxations and vibrations, in the DFT code (11 atoms): 35 s on 4 vCPUs (AMD EPYC).", "single points in four functionals, with PBE0's charges and bond orders, in the DFT code (11 atoms): 49 s on 4 vCPUs (AMD EPYC).", "PBE0 single points without and with spin–orbit coupling, in the DFT code (35 atoms): 41 s on 16 vCPUs (AMD EPYC).", "CCSD(T) in a triple-zeta basis, and MP2 in a quadruple-zeta one, in the DFT code, 2 runs (24 to 35 atoms): 106 to 112 s each on one H100.", "PBE0 single points without and with spin–orbit coupling, in the DFT code (24 atoms): 190 s on 8 vCPUs (AMD EPYC).", "PBE0 single points without and with spin–orbit coupling, in the DFT code (11 atoms): 33 s on 4 vCPUs (AMD EPYC).", "CCSD(T) in a triple-zeta basis, and MP2 in a quadruple-zeta one, in the DFT code (11 atoms): 95 s on 8 vCPUs (AMD EPYC).", "PBE0-D3(BJ) single points of the two unrelaxed fragments, in the DFT code (24 atoms): 22 s on 16 vCPUs (AMD EPYC)."]}